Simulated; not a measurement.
{"formula": "CuPtSnS4", "space_group": "Imma", "property": "Mössbauer parameters", "of": {"nucleus": "119Sn"}, "method": {"name": "r²SCAN", "program": "dft", "known_error": "In our tests its isomer shifts missed 27 measured ones by 0.12 mm/s on average, and its splittings were typically a quarter off, and too large for tin(II)."}, "notes": ["The parameters are for atoms at rest. Velocities are for the γ ray of 23.87 keV. The splitting has the sign of eQVzz, for the excited level's tabulated quadrupole moment Q of −132 mb (Stone, IAEA, INDC(NDS)-0833, 2021).", "The isomer shift is against CaSnO₃ or SnO₂, from the density at the nucleus by a straight line that is fitted to the measured shifts of 27 sites. How well it ranks similar crystals hasn't been tested.", "Spin–orbit coupling is left out, which can move the gradients at and beside Pt and Sn. In our tests it moved some heavy elements' by next to nothing, and Bi's in Bi₂Se₃ by over half."], "values": {"sites": {"Sn": {"isomer_shift_mm_per_s": 1.5, "quadrupole_splitting_mm_per_s": 0.46, "Vzz_1e21_V_per_m2": -5.56, "asymmetry": 0.1, "Vzz_axis": "at 21° to its shortest bond (to S)"}}}, "structure": {"cell": {"a": 7.292, "b": 7.324, "c": 10.054}, "sites": [["Cu", "4e", 0, 0.25, 0.6174], ["Pt", "4a", 0, 0, 0], ["Sn", "4c", 0.25, 0.25, 0.25], ["S", "8h", 0, 0.0012, 0.2397], ["S", "8i", 0.2288, 0.25, 0.9983]], "relaxed_in": "r²SCAN", "starting_structure": "a calculated one from the Alexandria database"}, "ground_state": {"method": "r²SCAN", "program": "dft", "energy_above_hull_meV_per_atom": 64, "magnetic_order": "none"}, "notes_on_the_results": {"notes": ["By Löwdin's projections, Sn's valence shell holds 1.26 s and 1.95 p electrons, of which the p orbital along the axis of Vzz holds 0.67 electrons, and the two across it 0.64 each on average. These counts move charge from anions to cations, so they compare only between sites with like neighbours, and to about 0.03 electron. In our tests an imbalance of under 0.2 electron followed the gradient poorly. In a few test crystals an s electron was worth about +3.6 mm/s of shift, and a p electron −0.4."]}, "run_times": {"this_property": ["r²SCAN single point with electric field gradients, 2 runs (14 atoms): 10 s (7×7×7 k-mesh) and 22 s (9×9×9 k-mesh) on 16 vCPUs (AMD EPYC).", "r²SCAN single point (14 atoms, 7×7×7 k-mesh): 12 s on 16 vCPUs (AMD EPYC).", "Together these used 12 vCPU-minutes."]}}